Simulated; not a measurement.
{"formula": "KLiS", "space_group": "P4/nmm", "property": "band gap under pressure", "method": {"name": "r²SCAN, from cells of slightly less and more volume with the shape and atoms relaxed, at 0 K", "program": "dft", "known_error": "In our tests of r²SCAN on nine mostly stiff crystals without moments, the gap's dE/d ln V was on average 1.0 eV from the measured one and its dE/dP 7 meV per GPa, though a soft crystal's error per GPa can be many times that."}, "notes": ["The remaining notes are on the crystal's structure and ground state.", "The gap in r²SCAN is typically 20 to 30% too narrow, by our tests."], "caution": "The crystal's structure or ground state is in some doubt; see the notes after the results.", "structure": {"origin_choice": 2, "cell": {"a": 4.309, "c": 6.956}, "sites": [["K", "2c", 0.25, 0.25, 0.3404], ["Li", "2a", 0.75, 0.25, 0], ["S", "2c", 0.25, 0.25, 0.8121]], "relaxed_in": "r²SCAN", "starting_structure": "a calculated one from the Materials Project"}, "values": {"gap_slope_with_pressure_meV_per_GPa": 163, "gap_slope_with_log_volume_eV": -5.0, "least_direct_gap_slope_with_log_volume_eV": -5.24, "hydrostatic_bulk_modulus_GPa": 30.6}, "ground_state": {"method": "r²SCAN", "program": "dft", "energy_above_hull_meV_per_atom": 0, "band_gap_eV": 3.74, "magnetic_order": "none"}, "notes_on_the_results": {"notes": ["With 2% less and more volume (steps of 0.02 in ln V), and the shape and atoms relaxed, the pressure changes by +0.64 and −0.58 GPa, which is a bulk modulus of 30.6 GPa. Each 1% of volume changes a by 0.30% and c by 0.40%.", "The r²SCAN gap changes by +102 meV when squeezed and by −98 meV when stretched, so dE/d ln V is −5.00 eV and dE/dP is 163.4 meV per GPa.", "The least direct gap changes by +106 meV when squeezed and by −103 meV when stretched, so its dE/d ln V is −5.24 eV and its dE/dP is 171.1 meV per GPa.", "The remaining notes are on the crystal's structure and ground state.", "Learned potentials relaxed some other structures of this formula and put them higher, and DFT didn't calculate them, so one may still be lower."]}, "run_times": {"this_property": ["r²SCAN relaxation in a fixed cell, 5 runs (6 atoms, 294 k-points): from 6 s (1 step) to 12 s (3 steps) on 4 vCPUs (AMD EPYC), summing to 45 s.", "r²SCAN single point with band energies, 3 runs (6 atoms, 64 k-points): from 6 s to 7 s (both of those: bands at 43 k-points) on 4 vCPUs (AMD EPYC), summing to 19 s.", "Together these used 4.3 vCPU-minutes."]}}